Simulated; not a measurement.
{"formula": "Rb3TbHo2Se6", "space_group": "C2/m", "property": "relaxed structure and formation energy", "method": {"name": "r²SCAN+rVV10", "program": "our DFT code"}, "notes": ["A learned potential took the relaxation's first steps, and DFT finished it. No distortion of lower symmetry was looked for, except any that an order of spins or orbitals brings, so the crystal may be unstable against one.", "The hull is built from a list of measured and predicted phases of these elements, in the same method. Most of those were relaxed by a learned potential and then loosely by DFT, which in a few left the potential's cell as it was.", "A label such as Rb1 counts that element's sites, in the structure's order.", "The formation energy is relative to bcc Rb, hcp Tb (taken without spin, though weak 5d moments would lower that metal by about 20 meV per atom in r²SCAN with 4f frozen), hcp Ho (taken without spin, though weak 5d moments would lower that metal by about 20 meV per atom in r²SCAN with 4f frozen) and trigonal Se.", "Our list of phases has no other structure of this formula, so none was compared.", "Tb and Ho are calculated as trivalent, with their 4f electrons held in the core, so those moments and levels are left out. Their PAW files are pslibrary's, regenerated with an added f projector that was set by agreement with VASP.", "Holding 4f in the core leaves false steps in formation energy from one lanthanide to the next. The energy above the hull mostly cancels these steps. A frozen 4f shell overstates the lanthanides' contraction. In our r²SCAN tests against measured cells, insulators' volumes were typically 2% too large with Pr or Nd and 1 to 2% too small with Dy to Tm, against 0.5% too large with Y, La or Lu.", "The gap in r²SCAN+rVV10 is usually too narrow, but the 4f levels that are left out, above all Pr's and Tb's, can really lie inside a wide gap, and make the real one narrower still."], "structure": {"cell": {"a": 7.242, "b": 12.547, "c": 8.254, "beta": 107.01}, "sites": [["Rb", "2a", 0, 0, 0], ["Rb", "4g", 0, 0.3339, 0], ["Tb", "2d", 0, 0.5, 0.5], ["Ho", "4h", 0, 0.1667, 0.5], ["Se", "4i", 0.23, 0, 0.6968], ["Se", "8j", 0.2335, 0.3322, 0.6971]], "relaxed_in": "r²SCAN+rVV10", "before_relaxation": {"source": "a calculated one from the Alexandria database", "space_group": "C2/m", "cell": {"a": 7.337, "b": 12.708, "c": 8.359, "beta": 107.02}, "sites": [["Rb", "2a", 0, 0, 0], ["Rb", "4g", 0, 0.3337, 0], ["Tb", "2d", 0, 0.5, 0.5], ["Ho", "4h", 0, 0.1667, 0.5], ["Se", "4i", 0.2297, 0, 0.6952], ["Se", "8j", 0.2328, 0.3323, 0.6953]]}}, "values": {"formation_energy_eV_per_atom": -2.039, "energy_above_hull_meV_per_atom": 0, "band_gap_eV": 2.23, "gap_is_direct": false, "least_direct_gap_eV": 2.72, "density_g_per_cm3": 5.64, "volume_Å3_per_atom": 29.88, "magnetic_order_without_4f_moments": "none", "dimensions_of_bonding": 3, "is_polar": false, "nearest_neighbours_Å": {"Ho–Se": 2.86, "Tb–Se": 2.88, "Rb–Se": 3.39}, "neighbours": {"Rb1": "6 Se (2 at 3.39 and 4 at 3.40 Å) [RbSe₆ octahedron, angles 76 to 104°]", "Rb2": "6 Se (2 at 3.39 and 4 at 3.40 Å) [RbSe₆ octahedron, angles 76 to 104°]", "Tb": "6 Se (2 at 2.88 and 4 at 2.89 Å) [TbSe₆ octahedron, angles 86 to 94°]", "Ho": "6 Se at 2.86 Å [HoSe₆ octahedron, angles 86 to 93°]", "Se1": "2 Ho at 2.86 Å, 1 Tb at 2.88 Å and 3 Rb (1 at 3.39 and 2 at 3.40 Å)", "Se2": "2 Ho at 2.86 Å, 1 Tb at 2.89 Å and 3 Rb (1 at 3.39 and 2 at 3.40 Å)"}, "lowest_mixture_of_other_formulas": [{"formula": "RbHoSe2", "space_group": "R-3m", "share_of_atoms": 0.667, "formation_energy_eV_per_atom": -2.038, "structure_is_from": "the Materials Project"}, {"formula": "RbTbSe2", "space_group": "R-3m", "share_of_atoms": 0.333, "formation_energy_eV_per_atom": -2.043, "structure_is_from": "the Materials Project"}], "energy_above_that_mixture_meV_per_atom": 0}, "notes_on_the_results": {"notes": ["Through its 6 Se, Tb shares edges with 6 Ho. Through its 6 Se, Ho shares edges with 3 Tb and 3 Ho. That count leaves out Rb.", "No moments survive from a start with parallel spins.", "The band gap is indirect, from Γ to the zone-boundary point k = (0, 1, 0). The least direct gap lies at a point near k = (0, 0.89, 0). Here k is in the reciprocal axes of the conventional cell."], "on_the_method": {"known_error": "On compounds with a large volume per atom in our tests, it missed measured formation enthalpies by 0.06 eV per atom and volumes by 1.7% on average. Its competing phases and elements may have used any of our builds. Put on one zero, their energies agreed within 0.13 meV per atom in nine of ten, but about one magnetic run in fifty ended in another state."}}, "run_times": {"relaxation_and_ground_state": ["The learned potential PET-OMat, first guess at the structure, which DFT may not use (12 atoms): 14 s on 4 vCPUs (AMD EPYC).", "Our DFT code, r²SCAN+rVV10 single point (12 atoms, 24 k-points, spin-polarised): 32 s on 4 vCPUs (Intel Xeon).", "Our DFT code, r²SCAN+rVV10 single point (12 atoms, 108 k-points): 16 s on 16 vCPUs (Intel Xeon).", "Our DFT code, r²SCAN+rVV10 relaxation (12 atoms, 24 k-points, 5 steps): 13 s on 16 vCPUs (Intel Xeon).", "Our DFT code, r²SCAN+rVV10 single point with band energies, 3 runs (12 atoms, 30 k-points): from 9 s (bands at 52 k-points) to 19 s (bands at 68 k-points) on 16 vCPUs (Intel Xeon), summing to 42 s.", "Together these used 22 vCPU-minutes."]}}